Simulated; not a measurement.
{"formula": "TlErTe2", "space_group": "R-3m", "property": "dielectric response", "method": {"name": "r²SCAN perturbation theory for the field, and r²SCAN+rVV10 finite displacements for the vibrations, at 0 K", "program": "our DFT code", "known_error": "In our tests against measurements, in r²SCAN, electronic permittivities of main-group and closed-shell compounds were typically 4% too high (65 crystals), and static ones from 20 to 40 were 16% off (20, mostly measured at room temperature), but no tested crystal had 4f in the core without being an oxide."}, "notes": ["In our tests on crystals that have gaps under 1.5 eV and no Pb or Bi, the electronic permittivity was up to 40% off.", "The indices and the reflectance, at normal incidence, hold well below the gap and above the vibrations, and the polarisability is by Clausius and Mossotti's relation. A single permittivity is a mean over directions, and the single index and the reflectance follow from the mean electronic permittivity. The principal indices are listed lowest first, and the birefringence is their spread.", "Tensors have x along a and y in the plane of a and b, and a Born tensor is that of the atom at its site's listed position, with a row for each direction of the field.", "The listed frequencies are harmonic, at Γ and transverse, with each degenerate set given once. Stability away from Γ wasn't calculated.", "The values leave out spin–orbit coupling.", "The remaining notes are on the crystal's structure and ground state.", "Er is calculated as trivalent, with its 4f electrons held in the core, so their moment and levels are left out. Its PAW file is pslibrary's, regenerated with an added f projector that was set by agreement with VASP.", "Without spin–orbit coupling, a narrow gap in r²SCAN+rVV10 of a compound of Sb, Te, Hg or Tl can be too wide as well as too narrow.", "With spin–orbit coupling a gap in r²SCAN+rVV10 is usually too narrow, so it needn't be nearer the real one than the gap without.", "The ground state's values with spin–orbit coupling are our DFT code's without it, plus the changes that VASP finds in r²SCAN, since our DFT code can't add it with our PAW files that hold 4f electrons in the core."], "caution": "The crystal's structure or ground state is in some doubt; see the notes after the results.", "structure": {"cell": {"a": 4.369, "c": 24.278}, "sites": [["Tl", "3a", 0, 0, 0], ["Er", "3b", 0, 0, 0.5], ["Te", "6c", 0, 0, 0.2377]], "relaxed_in": "r²SCAN+rVV10", "starting_structure": "a calculated one from the Materials Project"}, "values": {"static_permittivity": 20.3, "electronic_permittivity": 8.97, "ionic_permittivity": 11.4, "refractive_index": 3.0, "principal_refractive_indices": [2.959, 2.959, 3.066], "birefringence": 0.107, "reflectance_below_the_gap": 0.249, "electronic_polarisability_Å3_per_formula_unit": 23.2, "static_permittivity_tensor": [[19.2, 0, 0], [0, 19.2, 0], [0, 0, 22.5]], "electronic_permittivity_tensor": [[8.76, 0, 0], [0, 8.76, 0], [0, 0, 9.4]], "born_charges_e": [{"site": "Tl", "mean": 2.27, "tensor": [[1.76, 0, 0], [0, 1.76, 0], [0, 0, 3.28]]}, {"site": "Er", "mean": 3.72, "tensor": [[4.26, 0, 0], [0, 4.26, 0], [0, 0, 2.66]]}, {"site": "Te", "mean": -2.99, "tensor": [[-3.01, 0, 0], [0, -3.01, 0], [0, 0, -2.97]]}], "infrared_active_frequencies_cm-1": [44, 63, 106, 142], "permittivity_that_each_adds": [1.5, 3.68, 5.48, 0.7], "other_optical_frequencies_cm-1": [98, 122], "highest_polar_longitudinal_frequency_cm-1": 161}, "ground_state": {"method": "r²SCAN+rVV10", "program": "our DFT code", "energy_above_hull_meV_per_atom": 0, "magnetic_order_without_4f_moments": "none"}, "notes_on_the_results": {"notes": ["Of the 11.4 that the ions add to the mean permittivity, 5.48 comes from the vibration at 106 cm⁻¹ (kinetic energy 55% Er and 44% Te), 3.68 from that at 63 cm⁻¹ (65% Tl and 30% Te) and 1.50 from that at 44 cm⁻¹ (67% Tl, 18% Er and 15% Te). The polar vibrations' mean frequency, weighted by what each adds and taken over inverse squares, is 71 cm⁻¹.", "The lowest optical vibration's kinetic energy is 67% Tl, 18% Er and 15% Te, and the highest one's 69% Er and 29% Te.", "The structure's symmetry forbids piezoelectricity.", "The remaining notes are on the crystal's structure and ground state.", "The ground state's band edges weren't searched for again with spin–orbit coupling, so its gap with that may be too wide."]}, "run_times": {"this_property": ["Our DFT code, r²SCAN+rVV10 finite-difference Γ-point phonons with their ground state (4 atoms, 108 k-points): 45 s on 16 vCPUs (Intel Xeon).", "Our DFT code, r²SCAN DFPT permittivity and Born charges with their ground state (4 atoms, 108 k-points, 864-point k-mesh for the field's response in a reduced basis, 1,176-point k-mesh for the sum of the electric susceptibility): 4.0 min on 4 vCPUs (AMD EPYC).", "Together these used 28 vCPU-minutes."]}}